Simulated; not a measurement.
{"material": "amorphous SiO₂/largely crystalline HfO₂ with an oxide layer of 75% Ba and 25% Lu", "family": "dipole layers between amorphous silica and largely crystalline hafnia", "design": {"dopant": "Ba", "codopant": "Lu", "share": 25}, "added_cations_1e14_per_cm2": {"Ba": 5.44, "Lu": 1.81}, "method": "Learned potentials made this structure. NEP89 quenched the two films, and PET-MAD relaxed them, and then, with every mass set to 25 u, melted the middle of the stack at 5000 K, held it at 3200 K for 4.5 ps, cooled it to 1400 K in 9 ps and then to 100 K, and relaxed it. r²SCAN at 500 eV (PAW, Γ point, dipole correction) then relaxed it for up to 12 steps, towards 0.12 eV/Å. Atoms tagged 0 stayed where the potentials put them, and those tagged 2 moved as one body. The undoped stacks' and crystalline oxides' values were calculated beforehand in the DFT code, with the same PAW files. A threshold shift is the vacuum step of a blank, which is the same stack with a layer of HfO₂, less this stack's.", "check_against_measurements": "This method missed its check: for six elements, differences between mean shifts were 0.32 V off, where 0.25 was allowed and predicting no change gives 0.44. That supports a large change's direction, and not its size. The other quantities are unchecked. No measured shift was compared for Ba. No measured shift was compared for Lu.", "limits": "There is no silicon channel, gate metal or fixed charge, and the layer was put at the interface by hand. The potentials have no explicit long-range electrostatics. PET-MAD's energies favour large dipoles more than r²SCAN's do, so it probably exaggerates differences between layers. The slab's free faces can set its gap. The melt's height is fixed by an assumed volume for each oxide, which the added thickness mostly repeats.", "note": "This is one small glass. Its step scatters from glass to glass by 0.6 to 1.2 V, depending on the layer, so only the mean of many is a prediction. A state's shares are as the DFT code divides it among the atoms, and another division would give other shares.", "zero_of_the_shifts": "The blank only adds HfO₂ to HfO₂, which should shift nothing, yet its vacuum step lies 0.26 ± 0.05 V from that of the stack with no layer, for an unknown cause. So the zero of these shifts is unsure by about that much, and those from the blank were mostly more negative than the measured ones.", "threshold_shift_of_all_cells_V": {"mean": -1.091, "standard_error": 0.083, "cells": 128, "mean_from_the_stack_with_no_layer": -0.827}, "r2SCAN": {"vacuum_step_hafnia_less_silica_eV": -1.071, "slab_gap_eV": 4.149, "highest_filled_state_shares": {"O": 0.93, "Si": 0.04, "Hf": 0.0, "Ba": 0.02, "Lu": 0.0}, "lowest_empty_state_shares": {"O": 0.5, "Si": 0.02, "Hf": 0.4, "Ba": 0.08, "Lu": 0.0}, "threshold_shift_V": -0.706, "largest_force_left_eV_per_angstrom": 0.096, "dopants": {"Ba": {"effective_coordination_number": 5.06, "oxygen_bond_angstrom": 2.679, "share_of_its_oxygens_on_Si": 0.74, "share_of_its_oxygens_on_Hf": 0.48}, "Lu": {"effective_coordination_number": 5.68, "oxygen_bond_angstrom": 2.215, "share_of_its_oxygens_on_Si": 0.67, "share_of_its_oxygens_on_Hf": 0.42}}, "Si_O_Si_bridges": 40, "oxygens_on_one_Si": 17, "O_O_bonds": 0}, "structure_from_the_learned_potentials": {"cell_angstrom": [10.5, 10.5, 30.0], "elements": "O O Si O Si Si Si O O O O Si O O O O O O O Si O Si O Si O Si Si O O Si O Si O O O O O Si O O Si O Si Si O O Si O O O O Si Si O O O Si O Si O O O O O O O O Si O Si Si O O O O O Hf O O Hf Hf Hf O O Hf O O O O O Hf O O Hf Hf Hf Hf O O O O O Hf O Hf O O O Hf O O O O O O O Hf Hf Hf Hf Hf O Hf Hf O O O O O O Hf O O Hf O O O Hf O O Hf O O O Ba O O O Lu O Ba Lu Ba O Ba O O O Ba O Ba", "tags": "10101110010010010110101010010010010000111011101000000100111001110110001011212111111121122221121212111121122121122222111111212111111121111221111111111111111111111", "positions_angstrom": [[3.431, 1.398, 10.137], [4.858, 1.587, 7.692], [4.958, 6.831, 9.604], [4.294, 5.002, 6.77], [9.487, 1.364, 11.138], [3.865, 1.798, 11.769], [5.492, 9.336, 15.67], [9.667, 4.363, 6.175], [8.791, 8.791, 8.318], [8.889, 0.549, 12.383], [9.619, 6.216, 7.838], [8.195, 3.984, 6.796], [3.957, 5.95, 10.605], [8.882, 0.385, 5.224], [7.023, 5.058, 6.44], [0.52, 1.872, 11.438], [2.601, 3.229, 5.959], [4.367, 9.906, 14.627], [8.605, 2.677, 10.72], [2.325, 1.642, 6.06], [0.005, 7.261, 12.748], [7.65, 1.052, 6.069], [8.47, 6.784, 14.392], [9.894, 7.629, 8.575], [8.049, 4.26, 14.15], [5.708, 5.776, 7.027], [1.197, 8.036, 6.299], [8.577, 5.863, 12.002], [0.794, 8.129, 7.896], [0.125, 5.529, 6.744], [5.851, 7.868, 10.368], [8.999, 10.402, 8.324], [2.305, 1.253, 7.663], [0.019, 5.097, 14.18], [0.942, 1.291, 5.317], [7.701, 0.554, 7.621], [5.988, 5.991, 8.615], [3.509, 1.893, 8.57], [4.988, 9.178, 17.236], [10.054, 7.417, 10.196], [2.904, 6.494, 11.761], [0.524, 9.231, 5.446], [9.473, 4.072, 15.003], [2.984, 0.285, 14.6], [10.052, 4.809, 10.4], [8.339, 3.732, 8.392], [10.104, 6.728, 14.223], [3.242, 3.494, 8.579], [4.696, 9.592, 7.136], [5.389, 7.23, 6.366], [7.774, 2.646, 6.017], [4.857, 0.524, 6.434], [4.173, 8.086, 7.043], [0.238, 2.932, 8.975], [3.883, 7.493, 8.537], [3.593, 0.827, 5.451], [9.389, 3.546, 9.566], [6.756, 10.322, 15.822], [10.146, 6.22, 11.342], [1.544, 5.079, 7.404], [6.196, 0.616, 5.536], [6.122, 5.897, 13.43], [1.424, 5.786, 11.345], [0.212, 7.334, 15.581], [0.556, 6.672, 5.678], [9.381, 0.33, 9.838], [3.015, 8.081, 11.908], [10.387, 0.167, 5.804], [2.803, 8.039, 6.183], [2.924, 4.26, 7.174], [7.695, 5.726, 13.362], [10.269, 0.291, 7.414], [8.08, 1.218, 18.134], [8.555, 0.975, 21.978], [6.128, 4.523, 22.953], [7.538, 2.57, 20.393], [1.853, 6.269, 23.93], [5.073, 6.273, 21.486], [5.823, 7.883, 15.069], [1.557, 6.296, 20.302], [3.492, 4.639, 17.818], [3.587, 1.178, 18.112], [4.62, 6.283, 18.171], [8.524, 8.12, 21.977], [9.538, 1.021, 23.707], [7.594, 4.248, 18.443], [0.641, 1.005, 20.766], [6.126, 1.022, 22.96], [8.324, 2.77, 24.054], [3.182, 8.021, 23.891], [7.016, 6.275, 22.334], [2.397, 9.887, 18.193], [7.843, 6.317, 20.416], [1.853, 9.766, 23.933], [4.118, 8.035, 22.02], [7.016, 2.772, 22.335], [1.488, 2.82, 20.214], [8.322, 6.265, 24.05], [1.783, 4.626, 16.655], [4.397, 4.816, 15.839], [3.243, 7.41, 16.002], [10.002, 2.78, 19.398], [9.54, 4.521, 23.694], [8.069, 8.149, 18.119], [4.412, 6.378, 14.71], [3.178, 1.019, 23.88], [0.101, 2.763, 22.991], [9.367, 4.819, 16.439], [7.016, 9.773, 22.338], [8.518, 4.411, 21.937], [2.615, 6.282, 22.056], [8.322, 9.767, 24.06], [0.1, 6.268, 22.994], [0.1, 9.767, 23.003], [6.126, 8.023, 22.961], [0.813, 4.516, 24.767], [4.103, 4.524, 21.993], [4.104, 1.015, 22.013], [3.497, 7.906, 17.907], [8.983, 4.563, 19.91], [6.62, 2.538, 18.65], [10.142, 9.876, 19.139], [9.538, 8.021, 23.703], [8.98, 8.038, 19.89], [3.18, 4.523, 23.879], [3.115, 1.281, 15.91], [3.107, 1.007, 20.141], [2.581, 9.753, 22.045], [5.455, 0.82, 18.785], [5.063, 2.783, 21.435], [0.438, 5.97, 17.046], [5.078, 9.774, 21.488], [0.813, 1.021, 24.776], [9.187, 0.988, 20.02], [9.955, 6.146, 18.873], [1.96, 6.545, 18.323], [7.698, 9.786, 20.251], [1.852, 2.768, 23.928], [0.812, 8.015, 24.775], [0.504, 7.995, 20.573], [1.6, 9.772, 20.134], [3.056, 4.584, 19.994], [2.172, 2.603, 18.329], [2.589, 2.818, 22.039], [5.606, 9.164, 12.202], [3.127, 8.076, 20.096], [0.525, 4.626, 20.69], [4.761, 3.078, 17.94], [6.93, 9.907, 18.118], [1.557, 10.091, 14.618], [1.004, 9.661, 12.042], [1.551, 3.614, 10.473], [7.071, 6.185, 16.947], [9.95, 2.569, 15.03], [0.191, 0.53, 16.574], [3.051, 0.964, 13.041], [3.196, 3.248, 11.877], [3.188, 5.835, 13.25], [7.249, 1.722, 13.776], [5.377, 1.403, 12.024], [2.251, 3.515, 14.323]]}, "structure_after_r2SCAN": {"cell_angstrom": [10.5, 10.5, 30.0], "elements": "O O Si O Si Si Si O O O O Si O O O O O O O Si O Si O Si O Si Si O O Si O Si O O O O O Si O O Si O Si Si O O Si O O O O Si Si O O O Si O Si O O O O O O O O Si O Si Si O O O O O Hf O O Hf Hf Hf O O Hf O O O O O Hf O O Hf Hf Hf Hf O O O O O Hf O Hf O O O Hf O O O O O O O Hf Hf Hf Hf Hf O Hf Hf O O O O O O Hf O O Hf O O O Hf O O Hf O O O Ba O O O Lu O Ba Lu Ba O Ba O O O Ba O Ba", "tags": "10101110010010010110101010010010010000111011101000000100111001110110001011212111111121122221121212111121122121122222111111212111111121111221111111111111111111111", "positions_angstrom": [[3.483, 1.36, 10.1], [4.858, 1.587, 7.692], [4.995, 6.875, 9.598], [4.294, 5.002, 6.77], [9.557, 1.4, 11.134], [4.078, 1.92, 11.607], [6.048, 9.568, 15.271], [9.667, 4.363, 6.175], [8.791, 8.791, 8.318], [8.911, 0.625, 12.386], [9.619, 6.216, 7.838], [8.195, 3.984, 6.796], [4.044, 5.925, 10.549], [8.882, 0.385, 5.224], [7.023, 5.058, 6.44], [0.596, 1.88, 11.409], [2.601, 3.229, 5.959], [4.923, 10.302, 14.34], [8.7, 2.746, 10.747], [2.325, 1.642, 6.06], [0.188, 7.436, 12.55], [7.65, 1.052, 6.069], [8.697, 7.011, 14.231], [9.894, 7.629, 8.575], [8.322, 4.486, 14.283], [5.708, 5.776, 7.027], [1.197, 8.036, 6.299], [8.856, 5.812, 11.986], [0.794, 8.129, 7.896], [0.125, 5.529, 6.744], [5.866, 7.942, 10.353], [8.999, 10.402, 8.324], [2.305, 1.253, 7.663], [0.276, 5.357, 14.11], [0.942, 1.291, 5.317], [7.701, 0.554, 7.621], [5.988, 5.991, 8.615], [3.509, 1.893, 8.57], [5.651, 9.312, 16.851], [10.109, 7.45, 10.159], [3.018, 6.487, 11.697], [0.524, 9.231, 5.446], [9.813, 4.302, 15.017], [3.446, 0.515, 14.428], [10.18, 4.86, 10.249], [8.339, 3.732, 8.392], [10.328, 6.965, 14.036], [3.242, 3.494, 8.579], [4.696, 9.592, 7.136], [5.389, 7.23, 6.366], [7.774, 2.646, 6.017], [4.857, 0.524, 6.434], [4.173, 8.086, 7.043], [0.248, 2.874, 8.939], [3.883, 7.493, 8.537], [3.593, 0.827, 5.451], [9.44, 3.575, 9.529], [7.351, 10.517, 15.414], [10.33, 6.244, 11.262], [1.544, 5.079, 7.404], [6.196, 0.616, 5.536], [6.387, 5.918, 13.219], [1.525, 5.751, 11.326], [0.464, 7.734, 15.3], [0.556, 6.672, 5.678], [9.317, 0.338, 9.857], [3.071, 8.063, 11.789], [10.387, 0.167, 5.804], [2.803, 8.039, 6.183], [2.924, 4.26, 7.174], [7.951, 5.829, 13.323], [10.269, 0.291, 7.414], [8.526, 1.642, 17.749], [9.084, 1.401, 21.604], [6.633, 4.994, 22.578], [8.006, 2.888, 20.047], [2.358, 6.74, 23.555], [5.586, 6.747, 21.118], [6.231, 8.158, 14.534], [2.051, 6.759, 19.979], [3.95, 5.088, 17.513], [3.996, 1.679, 17.749], [5.068, 6.726, 17.948], [9.032, 8.579, 21.605], [10.043, 1.491, 23.333], [7.969, 4.671, 18.199], [1.127, 1.466, 20.4], [6.631, 1.493, 22.586], [8.829, 3.241, 23.68], [3.688, 8.492, 23.517], [7.521, 6.746, 21.96], [2.948, 10.298, 17.852], [8.311, 6.812, 20.018], [2.358, 10.237, 23.559], [4.626, 8.506, 21.657], [7.522, 3.242, 21.961], [1.959, 3.296, 19.89], [8.827, 6.736, 23.676], [2.281, 5.101, 16.277], [4.967, 5.248, 15.665], [3.675, 7.788, 15.697], [10.463, 3.264, 19.086], [10.045, 4.992, 23.32], [8.735, 8.665, 17.678], [4.742, 6.66, 14.394], [3.684, 1.489, 23.506], [0.607, 3.233, 22.617], [9.846, 5.11, 16.419], [7.522, 10.243, 21.964], [9.003, 4.876, 21.542], [3.134, 6.763, 21.708], [8.827, 10.237, 23.686], [0.606, 6.739, 22.62], [0.605, 10.237, 22.628], [6.631, 8.493, 22.587], [1.318, 4.986, 24.393], [4.608, 5.001, 21.62], [4.604, 1.487, 21.642], [3.975, 8.341, 17.581], [9.473, 5.046, 19.53], [7.05, 2.934, 18.344], [10.668, 10.329, 18.768], [10.044, 8.492, 23.329], [9.524, 8.503, 19.522], [3.686, 4.993, 23.505], [3.657, 1.629, 15.62], [3.584, 1.481, 19.783], [3.097, 10.23, 21.678], [5.872, 1.192, 18.281], [5.574, 3.256, 21.027], [0.914, 6.377, 16.736], [5.588, 10.248, 21.109], [1.318, 1.492, 24.402], [9.69, 1.452, 19.634], [10.467, 6.629, 18.586], [2.421, 6.984, 17.988], [8.186, 10.218, 19.866], [2.357, 3.238, 23.553], [1.317, 8.486, 24.4], [1.012, 8.477, 20.243], [2.118, 10.242, 19.769], [3.544, 5.068, 19.698], [2.65, 3.171, 18.014], [3.105, 3.276, 21.681], [6.644, 9.497, 11.85], [3.618, 8.526, 19.753], [1.016, 5.095, 20.372], [5.205, 3.513, 17.67], [7.398, 10.308, 17.775], [2.062, 10.252, 14.55], [1.394, 9.788, 11.92], [1.613, 3.612, 10.394], [7.423, 6.647, 16.789], [10.308, 2.809, 14.943], [0.082, 0.225, 16.054], [3.319, 1.141, 12.881], [3.367, 3.355, 11.671], [3.38, 5.871, 13.171], [7.295, 2.139, 13.635], [5.621, 1.601, 11.768], [2.427, 3.622, 14.16]]}, "run_times": ["melt and quench of 2 cells with the learned potential PET-MAD, 64 runs (161 atoms): 1,954 to 5,116 s each on 4 vCPUs (AMD EPYC, Intel Xeon).", "r²SCAN relaxation, 128 runs (161 atoms): 110 to 1,022 s each on 16 vCPUs (AMD EPYC, Intel Xeon).", "HSE06 single point, 4 runs (161 atoms): 421 to 685 s each on 16 vCPUs (AMD EPYC, Intel Xeon)."]}